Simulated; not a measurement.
{"step": "CHNH2* → NH2* + CH*", "face": "η₂-CuAl(001)", "about": "Part of a network of reactions for the thermal atomic layer deposition of CuAl on itself. The slab was cut from the crystal at rev-vdW-DF2's lattice (a = 12.064, b = 4.085, c = 6.914 Å), and is 11.3 Å thick, with its lowest 70% of atoms held and Al and Cu outermost. That cell is monoclinic, with β = 124.9°. In rev-vdW-DF2 it had the lowest surface energy of 43 endings of 6 low-index faces that aren't polar, each in its smallest cell, at chemical potentials midway between those of the film's equilibria with its two neighbouring solids. In rev-vdW-DF2's tests of this slab with Cl, CO and an adatom, a finer k-mesh than the energies' moved an energy of adsorption by up to 0.02 eV (1.6%), a wider cell (where the site was the same) by 0.01 eV (1.1%), and more held layers by 0.05 eV (3.6%), where the percentages are of those energies' mean size. The film is taken to be this form of the crystal, though it may grow in another, or be amorphous.", "method": "Plane-wave PAW DFT in our DFT code. rev-vdW-DF2 made the structures and vibrations, from starts that learned potentials proposed, and r²SCAN+rVV10, optB88-vdW and RPBE are single points on those structures. optB88-vdW is close kin to rev-vdW-DF2, so their agreement shows little, and RPBE has no dispersion, so it binds large fragments too weakly. A star marks what is adsorbed. Each fragment is alone in its cell on a clean face, where a film that grows is crowded and rough. Energies are electronic, with no zero-point energy unless they say so. The slab is Al60Cu55, with its lowest 80 atoms held, in a cell of 1.23 nm² by 27.5 Å, with a dipole correction. Its k-mesh is 2×2 shifted for structures and 3×3 shifted for energies, which are extrapolated from a Gaussian smearing of 0.2 eV. Each energy had a search for lower electronic states. rev-vdW-DF2's also tested for a magnet, and the other methods have spin only where it found one. Wavenumbers are with the slab held still, so by the reduced mass the stretch of a bond to one of its atoms is too low, by up to about half where that atom is much the lighter. Reactants and products are each at their lowest found, and apart, from runs that aren't among those timed here. Atoms count as bonded within 1.22 times the sum of their covalent radii plus 0.1 Å, and hollows of different stacking aren't told apart.", "search": "The learned potential PET-MAD began 18 scans and 40 guesses with the bonds half made, and refined the lowest, which it also tried at 24 other places. Another learned potential climbed from 32 copies of the lowest tops. DFT tried 2 of the lowest paths, and a lower one may exist. Moves between sites and conformers are taken to be faster than the step. One calculator jumped between all these structures, which is the likely cause of any warning on its trajectory's energy.", "known_errors": ["Against 15 barriers of small molecules on Ru, Rh, Ir and NiAl, derived from measurements (three are those of functionals that match molecular beams, one of them RPBE), the mean absolute error was 0.41 eV (46% of the mean size) in rev-vdW-DF2, 0.50 (55%) in r²SCAN+rVV10, 0.35 (39%) in optB88-vdW and 0.16 (18%) in RPBE. On average rev-vdW-DF2 put the 7 from the gas 0.56 eV (77%) too low, the 5 splittings on the surface 0.29 eV (31%) too low and the 3 recombinations 0.28 eV (22%) too high. In rev-vdW-DF2, 29 differences between them of over 0.2 eV (0.87 on average) were 58% off, and 86% had the right sign. So rev-vdW-DF2 missed our pass mark (0.2 eV and 25%, with differences under 50% off and 85% right in sign). RPBE met it. Trends between faces are barely tested. No measured case had a halogen, a precursor or a large ligand, or was on Mo or a silicide.", "A random 162 steps were searched again on PET-MAD alone, about three times as hard and from another seed. In rev-vdW-DF2 its top was over 0.1 eV lower (about 14% of a typical barrier) in 24, and that much higher in 11. Only 10 of the lower ones were converged saddles that lead to the products, and those were at most 0.5 eV lower.", "As a test of the program alone, VASP made r²SCAN+rVV10 single points on the same structures for 1099 steps of smaller fragments without spin. Its barriers differed from our DFT code's by a mean 0.004 eV (0.6% of their mean size), and by at most 0.03."], "outcome": "The top is a saddle that was converged on DFT's forces, with a negative curvature along its mode. DFT relaxations from its two sides gave the structures before and after it. Those could stop at 0.05 eV/Å, so either may be a shelf and no true minimum.", "top_above_the_reactants_eV": {"rev-vdW-DF2": 1.02, "r²SCAN+rVV10": 1.06, "optB88-vdW": 0.93, "RPBE": 1.0, "range": "0.13 eV, 13% of their mean size (0.13 eV without RPBE)"}, "reaction_energy_eV": {"rev-vdW-DF2": -0.76, "r²SCAN+rVV10": -0.93, "optB88-vdW": -0.79, "RPBE": -0.76, "range": "0.17 eV, 21% of their mean size (0.17 eV without RPBE)", "signs": "agree"}, "rates": {"about": "By transition-state theory, at kT/h over the highest in free energy of the top and the two sides, with no tunnelling, diffusion or count of equivalent paths. Where two fragments meet, a constant is per site, and is to be multiplied by both coverages. The adsorbate's atoms vibrate harmonically on a rigid slab, with imaginary modes and those under 50 cm⁻¹ raised to that, which understates the entropy of what is loosely bound.", "°C": [200, 300, 400], "forward": {"rev-vdW-DF2_zero_point_change_to_the_top_eV": -0.15, "rev-vdW-DF2_prefactor_over_the_top_at_300_°C_per_s": "4.0e+13", "log10_rate_constant_per_s": {"rev-vdW-DF2": [4.2, 6.0, 7.2], "r²SCAN+rVV10": [3.8, 5.6, 6.9], "optB88-vdW": [5.1, 6.7, 7.8], "RPBE": [4.4, 6.1, 7.3], "range": [1.3, 1.1, 0.9], "range_without_RPBE": [1.3, 1.1, 0.9]}}, "backward": {"rev-vdW-DF2_zero_point_change_to_the_top_eV": -0.07, "rev-vdW-DF2_prefactor_over_the_top_at_300_°C_per_s": "2.4e+13", "log10_rate_constant_per_s": {"rev-vdW-DF2": [-4.9, -1.6, 0.7], "r²SCAN+rVV10": [-7.1, -3.5, -0.9], "optB88-vdW": [-4.3, -1.2, 1.1], "RPBE": [-4.7, -1.5, 0.8], "range": [2.8, 2.3, 2.0], "range_without_RPBE": [2.8, 2.3, 2.0]}}}, "in_rev-vdW-DF2": {"apart": {"CHNH2*": "C to 2 Al; N to 1 Al", "CH*": "C to 2 Al and 2 Cu", "NH2*": "N to 2 Al"}, "along_the_path": {"before": {"eV_against_the_top_on_the_structures_mesh": -1.0, "parting_C1–N3_Å": 1.53, "bonded": "C to 2 Al; N to 1 Al"}, "top": {"eV_against_the_top_on_the_structures_mesh": 0.0, "parting_C1–N3_Å": 2.47, "bonded": "C to 2 Al; N to 1 Al"}, "after": {"eV_against_the_top_on_the_structures_mesh": -1.4, "parting_C1–N3_Å": 3.29, "bonded": "C to 2 Al and 2 Cu; N to 2 Al"}}, "at_the_top": {"bonds_to_the_slab_Å": {"C1–Al(s)": [1.98, 2.01], "N3–Al(s)": [1.88]}, "own_bonds_Å": {"C1–H2": 1.11, "N3–H4": 1.02, "N3–H5": 1.02}, "bader_charge_e": -1.89, "bader_charges_e": {"C1": -1.27, "H2": 0.03, "N3": -1.33, "H4": 0.34, "H5": 0.35}, "work_function_eV": {"clean": 4.09, "with_it": 3.95}, "largest_move_of_a_slab_atom_Å": 0.43, "wavenumbers_cm-1": "269i 139 143 305 423 479 526 550 644 669 779 1496 2939 3370 3465", "structure_Å": "C1 0.00 0.00 1.32; H2 -0.09 0.39 2.35; N3 1.44 -1.92 1.91; H4 2.21 -1.44 2.38; H5 0.87 -2.39 2.63; Al(s) 1.41 0.64 0.09; Al(s) -1.53 -0.76 0.26; Al(s) 1.65 -2.79 0.26"}}, "run_times": ["a search for a fragment's poses with the learned potential PET-MAD (120 atoms): 175 s on 16 vCPUs (Intel Xeon).", "a search for a step's saddles with the learned potential PET-MAD (120 atoms): 969 s on 16 vCPUs (Intel Xeon).", "rev-vdW-DF2 search for a saddle and its ends in our DFT code, with the learned potential PET-MAD choosing the steps (120 atoms): 1,960 s on 16 vCPUs (Intel Xeon).", "rev-vdW-DF2 relaxation of a slab in our DFT code (115 atoms): 109 s on 16 vCPUs (Intel Xeon).", "rev-vdW-DF2 single point on a slab in our DFT code, with a search for lower electronic states, 3 runs (115 to 120 atoms): 61 to 696 s each on 16 vCPUs (AMD EPYC, Intel Xeon).", "r²SCAN+rVV10 single point on a slab in our DFT code, with a search for lower electronic states, 2 runs (115 to 120 atoms): 171 to 286 s each on 16 vCPUs (AMD EPYC, Intel Xeon).", "optB88-vdW single point on a slab in our DFT code, with a search for lower electronic states, 2 runs (115 to 120 atoms): 142 to 266 s each on 16 vCPUs (Intel Xeon).", "RPBE single point on a slab in our DFT code, with a search for lower electronic states, 2 runs (115 to 120 atoms): 43 to 104 s each on 16 vCPUs (AMD EPYC, Intel Xeon).", "searches for saddles and their ends with a learned potential, and not DFT (120 atoms): 12 s on one shared H100.", "rev-vdW-DF2 force constants of an adsorbate by finite differences in our DFT code (120 atoms): 2,264 s on 16 vCPUs (Intel Xeon)."]}